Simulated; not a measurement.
{"series": "Be on As's site in different crystals", "what_changes": "the host, in order of its band gap", "about": "These values are gathered from the members' own records, and the series may have further members that aren't given here. A pair of members is compared in the methods that have both. The methods disagree on it if two put it in opposite orders, each by more than any stated margin, and it's otherwise too close to tell if one is within that margin. Signs are counted likewise. A percentage is null where the mean size is within the margin. Agreement between methods doesn't show that they're right.", "quantities": [{"quantity": "the donor level, at which it stops being positive, in eV below the conduction-band bottom", "methods_and_checks": ["Each member is one guest atom in a supercell at one k-point, corrected for the cell's size, and usually by a larger cell in r²SCAN, which in narrow gaps has four. With VASP its structures were searched for in PBEsol and relaxed in r²SCAN, with rVV10 where that is named. The hybrids HSE06 and DD-RSH-CAM, in our DFT code, start mainly from those and from each other's, and r²SCAN's levels are set against HSE06's band edges, so the three aren't independent. Spin–orbit coupling is left out. Where an element has several sites, members may be on different ones. A value that isn't settled is left out, and the members' own records have further doubts. On 104 measured levels r²SCAN was 14% of the gap off on average, which passed our mark. It missed on 3d metals on a site and in Ge. On 105 measured levels HSE06 was 13% of the gap off on average, which passed our mark. It missed on 3d metals on a site, on interstitials and in Ge. On 98 measured levels DD-RSH-CAM was 16% of the gap off on average, which passed our mark. It missed on 3d metals on a site, on interstitials, in Ge, on single acceptors, on interstitial hydrogen and on 3d metals. The tests of the method as it's run here weren't blind: the calculation, and our rules for which values count, were refined after results on those cases had been seen, though nothing was fitted to them. In earlier blind tests against measurement, all three passed our mark on hydrogen and missed it on single donors, and r²SCAN passed it on 3d metals and missed it on single acceptors. A level in the gap is never negative, so the tally of signs says nothing here."], "members": [{"member": "As2Se3 (C2/m)", "note": "It is (+1/−1) in each method.", "r²SCAN+rVV10": 1.02, "HSE06": 0.81, "DD-RSH-CAM": 0.83}, {"member": "As2Se3 (P2_1/c)", "note": "It is (+1/−1) in HSE06 and DD-RSH-CAM.", "r²SCAN+rVV10": 1.68, "HSE06": 1.53, "DD-RSH-CAM": 1.59}], "agreement": {"margin": 0.05, "all methods": {"on_each_member's_sign": {"agree": 2, "disagree": 0}, "on_each_pair's_order": {"agree": 1, "disagree": 0}}, "HSE06 against r²SCAN+rVV10": {"on_each_member's_sign": {"agree": 2, "disagree": 0}, "on_each_pair's_order": {"agree": 1, "disagree": 0}, "mean_difference": -0.18, "mean_absolute_difference_as_percent_of_the_mean_size": 13.3, "mean_absolute_difference_in_changes_between_members_as_percent_of_their_mean_size": 9.1}, "DD-RSH-CAM against r²SCAN+rVV10": {"on_each_member's_sign": {"agree": 2, "disagree": 0}, "on_each_pair's_order": {"agree": 1, "disagree": 0}, "mean_difference": -0.14, "mean_absolute_difference_as_percent_of_the_mean_size": 10.4, "mean_absolute_difference_in_changes_between_members_as_percent_of_their_mean_size": 15.2}}}, {"quantity": "the acceptor level, at which it turns negative, in eV above the valence-band top", "methods_and_checks": ["Each member is one guest atom in a supercell at one k-point, corrected for the cell's size, and usually by a larger cell in r²SCAN, which in narrow gaps has four. With VASP its structures were searched for in PBEsol and relaxed in r²SCAN, with rVV10 where that is named. The hybrids HSE06 and DD-RSH-CAM, in our DFT code, start mainly from those and from each other's, and r²SCAN's levels are set against HSE06's band edges, so the three aren't independent. Spin–orbit coupling is left out. Where an element has several sites, members may be on different ones. A value that isn't settled is left out, and the members' own records have further doubts. On 104 measured levels r²SCAN was 14% of the gap off on average, which passed our mark. It missed on 3d metals on a site and in Ge. On 105 measured levels HSE06 was 13% of the gap off on average, which passed our mark. It missed on 3d metals on a site, on interstitials and in Ge. On 98 measured levels DD-RSH-CAM was 16% of the gap off on average, which passed our mark. It missed on 3d metals on a site, on interstitials, in Ge, on single acceptors, on interstitial hydrogen and on 3d metals. The tests of the method as it's run here weren't blind: the calculation, and our rules for which values count, were refined after results on those cases had been seen, though nothing was fitted to them. In earlier blind tests against measurement, all three passed our mark on hydrogen and missed it on single donors, and r²SCAN passed it on 3d metals and missed it on single acceptors. A level in the gap is never negative, so the tally of signs says nothing here."], "members": [{"member": "As2Se3 (C2/m)", "note": "It is (+1/−1) in each method.", "r²SCAN+rVV10": 0.04, "HSE06": 0.21, "DD-RSH-CAM": 0.1}, {"member": "As2Se3 (P2_1/c)", "note": "It is (+1/−1) in HSE06 and DD-RSH-CAM.", "r²SCAN+rVV10": 0.41, "HSE06": 0.51, "DD-RSH-CAM": 0.57}], "agreement": {"margin": 0.05, "all methods": {"on_each_member's_sign": {"agree": 1, "disagree": 0, "too_close_to_tell": 1}, "on_each_pair's_order": {"agree": 1, "disagree": 0}}, "HSE06 against r²SCAN+rVV10": {"on_each_member's_sign": {"agree": 1, "disagree": 0, "too_close_to_tell": 1}, "on_each_pair's_order": {"agree": 1, "disagree": 0}, "mean_difference": 0.135, "mean_absolute_difference_as_percent_of_the_mean_size": 60.0, "mean_absolute_difference_in_changes_between_members_as_percent_of_their_mean_size": 18.9}, "DD-RSH-CAM against r²SCAN+rVV10": {"on_each_member's_sign": {"agree": 1, "disagree": 0, "too_close_to_tell": 1}, "on_each_pair's_order": {"agree": 1, "disagree": 0}, "mean_difference": 0.11, "mean_absolute_difference_as_percent_of_the_mean_size": 48.9, "mean_absolute_difference_in_changes_between_members_as_percent_of_their_mean_size": 27.0}}}, {"quantity": "formation energy from the elements at 0 K, with the Fermi level in mid-gap, in eV", "methods_and_checks": ["The guest comes from its element at 0 K, and any atom that it replaces returns to its own, so no compound limits their chemical potentials. The Fermi level is in the middle of HSE06's gap, and each method has its own lowest charge there. The elements have r²SCAN's structures and magnetic orders in each method, but for weak moments and moves worth under 0.05 eV, and any change that r²SCAN found in a larger supercell is added in each. Unless it's noted otherwise, the r²SCAN and rev-vdW-DF2 values are VASP's, shifted by our DFT code's difference from it on single points in r²SCAN. The HSE06 value comes from the same code and supercells as its levels, with no dispersion forces. The rev-vdW-DF2 value comes from single points in VASP on r²SCAN's structures and spins, at each charge within 0.5 eV of the lowest in r²SCAN. HSE06's and rev-vdW-DF2's formation energies haven't been checked against measurements."], "members": [{"member": "As2Se3 (C2/m)", "r²SCAN+rVV10": -0.93, "HSE06": -1.13, "rev-vdW-DF2": -0.65}, {"member": "As2Se3 (P2_1/c)", "r²SCAN+rVV10": -0.53, "HSE06": -0.57, "rev-vdW-DF2": -0.32}], "agreement": {"margin": 0.1, "all methods": {"on_each_member's_sign": {"agree": 2, "disagree": 0}, "on_each_pair's_order": {"agree": 1, "disagree": 0}}, "HSE06 against r²SCAN+rVV10": {"on_each_member's_sign": {"agree": 2, "disagree": 0}, "on_each_pair's_order": {"agree": 1, "disagree": 0}, "mean_difference": -0.12, "mean_absolute_difference_as_percent_of_the_mean_size": 16.4, "mean_absolute_difference_in_changes_between_members_as_percent_of_their_mean_size": 40.0}, "rev-vdW-DF2 against r²SCAN+rVV10": {"on_each_member's_sign": {"agree": 2, "disagree": 0}, "on_each_pair's_order": {"agree": 1, "disagree": 0}, "mean_difference": 0.245, "mean_absolute_difference_as_percent_of_the_mean_size": 33.6, "mean_absolute_difference_in_changes_between_members_as_percent_of_their_mean_size": 17.5}}}]}